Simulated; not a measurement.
{"formula": "InCr5Se8", "space_group": "C2/m", "property": "Bader charges", "method": {"name": "r²SCAN, with Bader's analysis of the density", "program": "our DFT code", "known_error": "In our tests on over 100 crystals, our DFT code's and VASP's mean charges of an element differed by 0.01 e in the median, and by about 0.3 e at most, in perchlorates, where our DFT code's match a calculation with all the electrons."}, "notes": ["Sites are numbered by element in the order of the structure's list, and are given only where an element's atoms differ by 0.05 e or more.", "A Bader charge is not an oxidation state: in a salt it's usually smaller, and in an alloy it also counts how the atoms share the space.", "Our own script averages the atoms' charges, and gives any maximum of the density on a bond between two like atoms of a non-metal or metalloid to those atoms.", "The remaining notes are on the crystal's structure and ground state.", "r²SCAN can choose the wrong magnetic order, or give one to a crystal that really has none."], "caution": "The crystal's structure or ground state is in some doubt; see the notes after the results.", "values": {"mean_charges_e": {"In": 0.71, "Cr": 1.25, "Se": -0.87}, "charges_of_unlike_sites_e": {"Se1": -0.87, "Se2": -0.95, "Se3": -0.8, "Se4": -0.85}, "mean_basin_volumes_Å3": {"In": 30.6, "Cr": 10.7, "Se": 27.4}}, "structure": {"cell": {"a": 18.967, "b": 3.658, "c": 9.061, "beta": 105.39}, "sites": [["In", "2a", 0, 0, 0], ["Cr", "2d", 0, 0.5, 0.5], ["Cr", "4i", 0.1575, 0, 0.4731], ["Cr", "4i", 0.2044, 0, 0.8342], ["Se", "4i", 0.0762, 0, 0.6513], ["Se", "4i", 0.2622, 0, 0.3446], ["Se", "4i", 0.33, 0, 0.0104], ["Se", "4i", 0.4172, 0, 0.6797]], "relaxed_in": "r²SCAN", "starting_structure": "a calculated one from the Materials Project"}, "ground_state": {"method": "r²SCAN", "program": "our DFT code", "energy_above_hull_meV_per_atom": 16, "magnetic_order": "ferromagnetic"}, "notes_on_the_results": {"notes": ["The remaining notes are on the crystal's structure and ground state.", "The gap depends on the magnetic order: on the k-points of the final runs in r²SCAN, an order with opposed spins at +3.7 meV per Cr has a gap about 0.4 eV wider than the given order's.", "Without a U, the gap in r²SCAN of a compound with moments on an open d shell can be several times too narrow."]}, "run_times": {"this_property": ["Our DFT code, r²SCAN single point with Bader charges (14 atoms, 150 k-points, spin-polarised): 54 s on 16 vCPUs (AMD EPYC)."]}}